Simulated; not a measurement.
{"formula": "GeSbTe3", "space_group": "R-3", "property": "lattice thermal conductivity", "of": {"temperature_K": 300}, "method": {"name": "the phonons' Boltzmann equation with three-phonon, four-phonon and isotope scattering, and wave-like tunnelling between branches, on forces from r²SCAN+rVV10", "program": "The DFT code, phono3py 4.13 and FourPhonon 1.3, with our own scripts for the force constants", "known_error": "In our test of r²SCAN+rVV10 near 300 K on 14 crystals of layers or chains, and none of molecules, it was typically a factor of 1.4 from the measured value, and mostly too high."}, "notes": ["The crystal is taken as perfectly ordered, and any mixing of its elements on one kind of site, as in a solid solution, would usually lower the conductivity, and greatly if their masses differ widely.", "The conductivity is a mean over directions, for the perfect lattice as it is at 0 K, whether or not that survives to this temperature.", "The force constants were fitted to the forces in 142 randomly displaced supercells, with Born charges found by perturbation theory with r²SCAN.", "Across weak bonds the value is the least sure: in three layered crystals, other random supercells moved it by 11 to 24%, and the ratio of the best direction to the worst by up to 37%.", "The strongest bonds set the cubic forces' share, which says little of a loosely held atom.", "The carriers' medians are weighted by the heat that each mode carries, and that of the free path needn't be the product of the other two. These medians follow whichever modes still carry the heat, so more scattering can raise them.", "The carriers' speed along a direction is only its part that way, and the figures that name no direction are of the mean.", "Branches are counted from the lowest at each wavevector.", "The phonons' mesh has 1,089 wavevectors, and a listed mode's share of the heat is that of all its equivalent wavevectors together. The modes nearest Γ also stand for the longer waves that the mesh misses, so their shares, and those of the lowest frequencies, depend on the mesh.", "Tunnelling between branches is in the conductivity, and is left out of the shares of the heat and of the medians.", "The grains' walls are taken to scatter every phonon. The values by axis within one grain have the bulk crystal's tunnelling.", "Wavevectors q are in the reciprocal axes of the conventional cell.", "The values leave out spin–orbit coupling.", "The remaining notes are on the crystal's structure and ground state.", "The ground state's two gaps alone don't show whether spin–orbit coupling has inverted the bands.", "Without spin–orbit coupling, a narrow gap in r²SCAN+rVV10 of a compound of Sb, Te, Hg or Tl can be too wide as well as too narrow.", "With spin–orbit coupling a gap in r²SCAN+rVV10 is usually too narrow, unless the bands are inverted, so it needn't be nearer the real one than the gap without."], "structure": {"cell": {"a": 7.268, "c": 21.449}, "sites": [["Ge", "6c", 0, 0, 0.056], ["Sb", "6c", 0, 0, 0.3337], ["Te", "18f", 0.0023, 0.342, 0.9079]], "relaxed_in": "r²SCAN+rVV10", "starting_structure": "a guess, made by putting other elements into another crystal's structure, and relaxing or resizing it with learned potentials"}, "values": {"conductivity_W_per_m_K": 1.7, "conductivity_by_axis_W_per_m_K": {"a": 2.2, "b": 2.2, "c": 0.73}, "isotopically_pure_conductivity_W_per_m_K": 1.8, "conductivity_in_100_nm_grains_W_per_m_K": 1.2, "conductivity_by_axis_within_one_100_nm_grain_W_per_m_K": {"a": 1.6, "b": 1.6, "c": 0.45}, "frequency_below_which_heat_is_carried_in_100_nm_grains_cm-1": {"50%": 31, "90%": 77}, "percent_of_heat_by_the_lowest_three_branches_in_100_nm_grains": 62, "lattice_thermal_diffusivity_mm2_per_s": 1.4, "isochoric_heat_capacity_MJ_per_m3_K": 1.23, "heat_carriers": {"median_free_path_nm": 33, "median_speed_km_per_s": 1.5, "median_lifetime_ps": 21, "percent_of_heat_capacity_that_carries_half_the_heat": 1.3}, "heat_carriers_along_the_best_direction": {"median_speed_km_per_s": 1.2, "median_lifetime_ps": 17, "percent_of_heat_capacity_that_carries_half_the_heat": 0.97}, "heat_carriers_along_the_worst_direction": {"median_speed_km_per_s": 0.98, "median_lifetime_ps": 42, "percent_of_heat_capacity_that_carries_half_the_heat": 0.21}, "frequency_below_which_heat_is_carried_cm-1": {"50%": 26, "90%": 62}, "percent_of_heat_by_frequency_cm-1": {"0 to 10": 5, "10 to 20": 32, "20 to 30": 23, "30 to 40": 15, "40 to 50": 8, "50 to 60": 7, "60 to 70": 2, "70 to 80": 2, "80 to 90": 2, "over 90": 5}, "percent_of_heat_by_branch": {"1": 28, "2": 23, "3": 21, "4": 10, "5": 3, "6": 3, "7 to 30": 13}, "modes_that_carry_the_most_heat": [{"branch": 3, "at": "q = (1/11, 0, 0)", "equivalent_wavevectors": 6, "frequency_cm-1": 15, "speed_km_per_s": 3.1, "lifetime_ps": 66, "percent_of_heat": 4.7}, {"branch": 1, "at": "q = (0, 1/11, 1/3)", "equivalent_wavevectors": 6, "frequency_cm-1": 11, "speed_km_per_s": 2.1, "lifetime_ps": 93, "percent_of_heat": 2.8}, {"branch": 3, "at": "q = (1/11, 0, 1/3)", "equivalent_wavevectors": 6, "frequency_cm-1": 19, "speed_km_per_s": 2.8, "lifetime_ps": 42, "percent_of_heat": 2.3}, {"branch": 2, "at": "q = (1/11, 0, 0)", "equivalent_wavevectors": 6, "frequency_cm-1": 10, "speed_km_per_s": 2.0, "lifetime_ps": 75, "percent_of_heat": 2.2}, {"branch": 1, "at": "q = (1/11, 0, 1/3)", "equivalent_wavevectors": 6, "frequency_cm-1": 11, "speed_km_per_s": 2.1, "lifetime_ps": 75, "percent_of_heat": 2.2}, {"branch": 3, "at": "q = (0, 1/11, 1/3)", "equivalent_wavevectors": 6, "frequency_cm-1": 19, "speed_km_per_s": 2.8, "lifetime_ps": 38, "percent_of_heat": 2.1}, {"branch": 2, "at": "q = (1/11, 0, 1/3)", "equivalent_wavevectors": 6, "frequency_cm-1": 12, "speed_km_per_s": 1.7, "lifetime_ps": 85, "percent_of_heat": 1.6}, {"branch": 3, "at": "q = (1/11, 1/11, 0)", "equivalent_wavevectors": 6, "frequency_cm-1": 26, "speed_km_per_s": 3.0, "lifetime_ps": 29, "percent_of_heat": 1.5}], "heat_capacity_weighted_anharmonic_linewidth_percent_of_frequency": 2.0, "cubic_forces_at_classical_thermal_displacements_percent_of_harmonic": 19, "four_phonon_percent_of_heat_carrying_phonons_scattering": 8, "tunnelling_percent_of_conductivity": 6}, "ground_state": {"method": "r²SCAN+rVV10", "program": "dft", "energy_above_hull_meV_per_atom": 0, "magnetic_order": "none"}, "notes_on_the_results": {"notes": ["The conductivity would be 8% higher without four-phonon scattering, and 1% lower in the relaxation-time approximation.", "Our own correction for the longest sound waves, which phono3py's mesh samples poorly, gives 9% of the conductivity.", "Tunnelling isn't calculated again for the mean values without four-phonon scattering, with one isotope of each element and in grains, but is held at 0.11 W/(m K).", "By the fitted force constants, the lowest optical mode at Γ is 39 cm⁻¹, with 58% of its kinetic energy on Te and 42% on Sb; and the lowest mode of the waves that double the cell, at q = (0, 0, 3/2), is 19 cm⁻¹, moving the atoms mostly perpendicular to c, with 59% of its kinetic energy on Te, 28% on Sb and 13% on Ge. Under 40 cm⁻¹ the fit can be off by tens of cm⁻¹, and can hide a weak instability.", "A separate calculation of its harmonic spectrum, by frozen waves, found no imaginary mode at its own wavevectors.", "The remaining notes are on the crystal's structure and ground state.", "An estimate puts this formula's other structure higher. It rests on a stored DFT result in the DFT code's r²SCAN+D4, shifted by a fit to the scale of the DFT code's r²SCAN+rVV10. Only the shift depends on a structure that a learned potential relaxed."]}, "run_times": {"this_property": ["Drawing of randomly displaced supercells: 2 s on 4 vCPUs (AMD EPYC).", "r²SCAN+rVV10 single point, 122 runs: from 10 s (30 atoms, 2×2×2 k-mesh) to 49 s (30 atoms, 24 k-points) on 16 vCPUs, summing to 37 min.", "r²SCAN+rVV10 single point, 24 runs (30 atoms, 6 k-points): 25 to 44 s each on 4 vCPUs (AMD EPYC), summing to 13 min.", "r²SCAN DFPT permittivity and Born charges with their ground state (10 atoms, 5×5×5 k-mesh, further k-points of its own for the field's response): 2.1 min on 16 vCPUs (AMD EPYC).", "phono3py and FourPhonon, phonon Boltzmann transport with three-phonon scattering and randomly sampled four-phonon processes, after a fit of force constants to given forces (10 atoms, 1,089 three-phonon q-points): 4.2 min on 16 vCPUs (AMD EPYC).", "Together these used 12 vCPU-hours."]}}